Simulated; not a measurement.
{"formula": "ErPt3", "space_group": "Pm-3m", "property": "relaxed structure and ground state", "method": {"name": "optB86b-vdW", "program": "VASP 6.6.1", "in_general": "The crystal is relaxed with density functional theory in VASP, a plane-wave PAW code, using optB86b-vdW, a nonlocal van der Waals functional, with spin. DFT starts from a learned potential's guess (PET-MAD or PET-OMat) where that lies near the starting structure, and from the starting structure too where the guess goes far. A few collinear magnetic orders are tried wherever a moment survives, and the relaxation keeps the starting symmetry unless such an order lowers it. All this is at 0 K, for perfectly ordered crystals, without zero-point energy, spin–orbit coupling or a Hubbard U. VASP gives the energies, forces and stresses, and our own optimiser moves the atoms and the cell, with the stress corrected for the finite cutoff.", "caveats": ["Holding 4f in the core can leave false steps in formation energy against La and Lu, which keep it in the valence. We haven't measured them in optB86b-vdW. A frozen 4f shell overstates the lanthanides' contraction. In our r²SCAN tests against measured cells, insulators' volumes were typically 2% too large with Pr or Nd and 1 to 2% too small with Dy to Tm, against 0.5% too large with Y, La or Lu.", "Our PAW files hold the 4f electrons of Er in the core, as those of a trivalent ion, so its 4f moments and levels are left out unless a method treats that shell by name."]}, "notes": ["Er is calculated as trivalent, with its 4f electrons held in the core, so their moment and levels are left out.", "Holding 4f in the core can leave false steps in formation energy against La and Lu, which keep it in the valence. We haven't measured them in optB86b-vdW. A frozen 4f shell overstates the lanthanides' contraction. In our r²SCAN tests against measured cells, insulators' volumes were typically 2% too large with Pr or Nd and 1 to 2% too small with Dy to Tm, against 0.5% too large with Y, La or Lu."], "values": {"volume_Å3_per_atom": 16.85, "density_g_per_cm3": 18.54, "formation_energy_eV_per_atom": -1.09, "band_gap_eV": 0.0, "magnetic_order_without_4f_moments": "none"}, "structure": {"cell": {"a": 4.07}, "sites": [["Er", "1a", 0, 0, 0], ["Pt", "3c", 0, 0.5, 0.5]], "relaxed_in": "optB86b-vdW", "starting_structure": "a measured one from the Crystallography Open Database", "before_relaxation": {"space_group": "Pm-3m", "cell": {"a": 4.052}, "sites": [["Er", "1a", 0, 0, 0], ["Pt", "3c", 0, 0.5, 0.5]]}}, "measured": ["Measured at an unlisted temperature: a = 4.052 Å (Erdmann and Keller, Journal of Solid State Chemistry 7, 40, 1973; COD 1524324). The relaxed volume is 1.3% larger."], "notes_on_the_results": {"notes": ["Relaxed ErPt₃: space group Pm-3m, 4 atoms in the primitive cell, 16.85 Å³ per atom, 18.54 g/cm³", "Neighbours: Er has 12 Pt at 2.88 Å [cuboctahedron]. Pt has 4 Er at 2.88 Å and 8 Pt at 2.88 Å [cuboctahedron].", "Formation energy: −1.090 eV per atom, from hcp Er (space group P6_3/mmc) and fcc Pt (space group Fm-3m).", "Magnetism: no moments. No lower state came from starting with parallel spins. Er's 4f moment is left out, since its 4f electrons are held in the core.", "Band gap (optB86b-vdW): none, so it is a metal. The density of states at the Fermi level, averaged over about 0.1 eV, is 0.77 per eV per atom."]}, "run_times": {"this_calculation": ["The learned potential PET-OMat, first guess at the structure, which DFT may not use (4 atoms): 12 s on 4 vCPUs (Intel Xeon).", "VASP, optB86b-vdW single point, 3 runs (4 atoms, light settings): from 13 s (5×5×5 k-mesh, spin-polarised) to 23 s (500 k-points, spin-polarised) on 16 vCPUs, summing to 58 s.", "The learned potential PET-OMat, finite-difference Hessian to precondition DFT's relaxation, 2 runs (4 atoms): 7 to 8 s each on 4 vCPUs (Intel Xeon).", "VASP, optB86b-vdW relaxation, 2 runs (4 atoms): 28 s (250 k-points, 2 steps) and 77 s (13×13×13 k-mesh, 3 steps) on 16 vCPUs.", "VASP, optB86b-vdW single point with band energies (4 atoms, 686 k-points, bands at 78 k-points): 34 s on 16 vCPUs (Intel Xeon).", "Together these used 54 vCPU-minutes."]}}